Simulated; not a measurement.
{"formula": "MgZn2O3", "space_group": "Cc", "property": "Bader charges", "method": {"name": "r²SCAN, with Bader's analysis of the density", "program": "our DFT code", "known_error": "In our tests on over 100 crystals, our DFT code's and VASP's mean charges of an element differed by 0.01 e in the median, and by about 0.3 e at most, in perchlorates, where our DFT code's match a calculation with all the electrons."}, "notes": ["Sites are numbered by element in the order of the structure's list, and are given only where an element's atoms differ by 0.05 e or more.", "A Bader charge is not an oxidation state: in a salt it's usually smaller, and in an alloy it also counts how the atoms share the space.", "Our own script averages the atoms' charges, and gives any maximum of the density on a bond between two like atoms of a non-metal or metalloid to those atoms.", "The remaining notes are on the crystal's structure and ground state.", "The gap of an oxide of Zn, Cd, In or tetravalent Sn in r²SCAN is often half the real one."], "caution": "The crystal's structure or ground state is in some doubt; see the notes after the results.", "values": {"mean_charges_e": {"Mg": 1.73, "Zn": 1.26, "O": -1.42}, "charges_of_unlike_sites_e": {"O1": -1.38, "O2": -1.38, "O3": -1.48}, "mean_basin_volumes_Å3": {"Mg": 5.0, "Zn": 10.7, "O": 14.8}}, "structure": {"cell": {"a": 5.576, "b": 9.65, "c": 5.587, "beta": 109.62}, "sites": [["Mg", "4a", 0, 0.0844, 0], ["Zn", "4a", 0.0005, 0.2495, 0.5022], ["Zn", "4a", 0.0031, 0.4174, 0.0023], ["O", "4a", 0.3742, 0.0837, 0.1265], ["O", "4a", 0.377, 0.25, 0.6264], ["O", "4a", 0.3783, 0.4184, 0.1275]], "relaxed_in": "r²SCAN", "starting_structure": "a calculated one from the Alexandria database"}, "ground_state": {"method": "r²SCAN", "program": "our DFT code", "energy_above_hull_meV_per_atom": 47, "magnetic_order": "none"}, "notes_on_the_results": {"notes": ["The remaining notes are on the crystal's structure and ground state.", "Learned potentials relaxed some other structures of this formula and put them higher, and DFT didn't calculate them, so one may still be lower."]}, "run_times": {"this_property": ["Our DFT code, r²SCAN single point with Bader charges (12 atoms, 256 k-points): 24 s on 4 vCPUs (AMD EPYC)."]}}